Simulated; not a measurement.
{"formula": "Ti4Se5S", "space_group": "C2/m", "property": "plasma frequency and Fermi velocity", "method": {"name": "r²SCAN", "program": "The DFT code and BoltzTraP2 26.3.1", "known_error": "In our tests on 28 metals, its plasma frequencies missed the measured ones by 13% in the median and were mostly too high, most of all in the magnets Fe and FeSn, at 1.7 and 2.6 times the measured."}, "notes": ["BoltzTraP2 interpolated the bands from 2269 irreducible k-points. The sums over the Fermi surface are at 300 K, without spin–orbit coupling. The plasma frequency is Drude's, unscreened. All electrons are taken to have one mean free path λ, which isn't calculated. Correlations that make electrons heavier are left out."], "values": {"plasma_frequency_eV": 2.37, "rms_fermi_velocity_1e5_m_per_s": 3.28, "resistivity_times_mean_free_path_1e-16_ohm_m2": 30.7, "lowest_plasma_frequency_eV": 1.26, "highest_plasma_frequency_eV": 3.34, "resistivity_times_mean_free_path_along_best_axis_1e-16_ohm_m2": 16.4, "resistivity_times_mean_free_path_along_worst_axis_1e-16_ohm_m2": 95.1}, "structure": {"cell": {"a": 15.746, "b": 3.55, "c": 7.215, "beta": 102.02}, "sites": [["Ti", "4i", 0.1538, 0, 0.5762], ["Ti", "4i", 0.5001, 0, 0.7291], ["Se", "2a", 0, 0, 0], ["Se", "4i", 0.3292, 0, 0.6724], ["Se", "4i", 0.3362, 0, 0.1695], ["S", "2c", 0, 0, 0.5]], "relaxed_in": "r²SCAN", "starting_structure": "a calculated one from the Alexandria database"}, "ground_state": {"method": "r²SCAN", "program": "dft", "energy_above_hull_meV_per_atom": 95, "magnetic_order": "none"}, "notes_on_the_results": {"notes": ["The plasma frequency is 3.34 eV along b, 2.03 at 3° from a and 1.26 at 3° from the normal to the ab plane, with a root mean square of 2.37. On their own k-mesh, these sums have 0.39 states per eV and atom at the Fermi level.", "The resistivity times λ is 16.4 × 10⁻¹⁶ Ω m² along b, 38.0 at 2° from a and 95.1 at 2° from the normal to the ab plane, with a harmonic mean of 30.7."]}, "run_times": {"this_property": ["r²SCAN single point with band energies, 8 runs (10 atoms, 240 k-points): from 10 s (bands at 321 k-points) to 31 s (bands at 1,135 k-points) on 16 vCPUs (AMD EPYC), summing to 2.3 min.", "BoltzTraP2, band interpolation and Boltzmann transport, 4 runs (10 atoms, 7 bands): from 3 s (128 irreducible k-points) to 22 s (2,269 irreducible k-points) on 4 vCPUs (Intel Xeon), summing to 32 s.", "Together these used 39 vCPU-minutes."]}}